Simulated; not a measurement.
{"formula": "SrPt5Ga3", "space_group": "Cmcm", "property": "plasma frequency and Fermi velocity", "method": {"name": "r²SCAN", "program": "The DFT code and BoltzTraP2 26.3.1", "known_error": "In our tests on 28 metals, its plasma frequencies missed the measured ones by 13% in the median and were mostly too high, most of all in the magnets Fe and FeSn, at 1.7 and 2.6 times the measured."}, "notes": ["BoltzTraP2 interpolated the bands from 2024 irreducible k-points. The sums over the Fermi surface are at 300 K, without spin–orbit coupling. The plasma frequency is Drude's, unscreened. All electrons are taken to have one mean free path λ, which isn't calculated. Correlations that make electrons heavier are left out."], "values": {"plasma_frequency_eV": 3.47, "rms_fermi_velocity_1e5_m_per_s": 4.86, "resistivity_times_mean_free_path_1e-16_ohm_m2": 21.2, "lowest_plasma_frequency_eV": 2.94, "highest_plasma_frequency_eV": 3.78, "resistivity_times_mean_free_path_along_best_axis_1e-16_ohm_m2": 17.7, "resistivity_times_mean_free_path_along_worst_axis_1e-16_ohm_m2": 29.5}, "structure": {"cell": {"a": 4.062, "b": 12.932, "c": 12.696}, "sites": [["Sr", "4c", 0, 0.1666, 0.25], ["Pt", "4a", 0, 0, 0], ["Pt", "8f", 0, 0.199, 0.572], ["Pt", "8f", 0, 0.4499, 0.1431], ["Ga", "4c", 0, 0.8947, 0.25], ["Ga", "8f", 0, 0.3815, 0.5432]], "relaxed_in": "r²SCAN", "starting_structure": "a calculated one from the Alexandria database"}, "ground_state": {"method": "r²SCAN", "program": "dft", "energy_above_hull_meV_per_atom": 71, "magnetic_order": "none"}, "notes_on_the_results": {"notes": ["The plasma frequency is 3.78 eV along a, 3.63 along c and 2.94 along b, with a root mean square of 3.47. On their own k-mesh, these sums have 0.36 states per eV and atom at the Fermi level.", "The resistivity times λ is 17.7 × 10⁻¹⁶ Ω m² along a, 19.7 along c and 29.5 along b, with a harmonic mean of 21.2."]}, "run_times": {"this_property": ["r²SCAN single point with band energies, 11 runs (18 atoms, 180 k-points): from 20 s (bands at 54 k-points) to 2.2 min (bands at 320 k-points) on 16 vCPUs (Intel Xeon), summing to 14 min.", "BoltzTraP2, band interpolation and Boltzmann transport, 5 runs (18 atoms): from 3 s (7 bands, 54 irreducible k-points) to 30 s (8 bands, 2,024 irreducible k-points) on 4 vCPUs (AMD EPYC), summing to 46 s.", "Together these used 3.9 vCPU-hours."]}}